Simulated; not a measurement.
{"formula": "LiVO(PO4)", "space_group": "Pnma", "property": "refractive index and optical absorption", "method": {"name": "r²SCAN+U by independent particles, moved to HSE06's gap, without excitons, local fields, phonons or spin–orbit coupling", "program": "dft", "known_error": "We have no test on magnets, and in our tests on 54 other crystals with direct gaps over 1.2 eV, it missed the refractive index measured below the gap by 3% on average."}, "notes": ["In a magnet one shift for all transitions is crude, and those within an ion's own shell, which colour many such crystals, are missing.", "The onsets share the error of HSE06's gap. In our tests on seven magnetic oxides of Ti or V, HSE06's gap was 0.9 to 2.2 eV wider than the measured one.", "Coordinates of k are in the reciprocal axes of the conventional cell.", "The remaining notes are on the crystal's structure and ground state.", "r²SCAN+U can choose the wrong magnetic order, or give one to a crystal that really has none.", "A U can give moments to a compound with one d electron that really has none, as it does the metal SrVO₃, and VO₂, whose ions really pair."], "values": {"refractive_index_at_long_wavelengths": 1.85, "electronic_permittivity": 3.44, "refractive_index_at_589_nm": 1.89, "refractive_index_at_589_nm_by_polarisation": {"along a": 2.03, "along b": 1.83, "along c": 1.8}, "birefringence_at_long_wavelengths": 0.209, "birefringence_at_589_nm": 0.232, "abbe_number": 32, "onset_of_direct_absorption_at_1_per_μm_eV": 3.72, "onset_above_band_gap_eV": 0.32, "onset_of_direct_absorption_at_10_per_μm_eV": 5.11, "direct_absorption_at_589_nm_per_μm": 0, "efficiency_of_an_ideal_solar_cell_0.5_μm_thick_by_direct_absorption_percent": 0.7}, "structure": {"cell": {"a": 7.374, "b": 6.297, "c": 7.215}, "sites": [["Li", "4a", 0, 0, 0], ["V", "4c", 0.1716, 0.25, 0.2792], ["P", "4c", 0.3744, 0.25, 0.8742], ["O", "4c", 0.0467, 0.25, 0.5097], ["O", "4c", 0.2035, 0.25, -0.0012], ["O", "4c", 0.3864, 0.25, 0.3413], ["O", "8d", 0.1286, 0.5555, 0.245]], "relaxed_in": "r²SCAN+U (U = 1 eV on V)", "starting_structure": "a calculated one from the Materials Project"}, "ground_state": {"method": "r²SCAN+U", "program": "dft", "energy_above_hull_meV_per_atom": 0, "magnetic_order": "antiferromagnetic"}, "notes_on_the_results": {"notes": ["Every transition is moved up by 1.62 eV, which makes the least direct gap 3.41 eV, as in HSE06. That is also its band gap.", "The transition across r²SCAN+U's least direct gap, at the zone-boundary point k = (0, 0.5, 0.5), is forbidden or nearly so: its Kane energy 2|p|²/m is under 0.01 eV. The first transition at that point whose mean Kane energy is 1 eV or more lies 2.85 eV higher.", "Direct absorption that is under 1 per μm, but can still matter in a thick piece, begins at the least direct gap of 3.41 eV.", "Some polarisation reaches 1 per μm at 3.60 eV, and each has done so by 4.47 eV. But they don't all reach it at once until 4.89 eV. By axis, it is first reached at 3.60 eV along a, 4.21 eV along b and 4.46 eV along c.", "Up to 10 eV, the mean ε₂, smoothed, has peaks of 3.5 at 6.6 eV and 3.5 at 7.2 eV."]}, "run_times": {"this_property": ["HSE06 single point with band energies (32 atoms, 36 k-points, bands at 6 k-points, spin-polarised): 2.3 min on 16 vCPUs (AMD EPYC).", "r²SCAN+U single point with independent-particle optics, 2 runs (32 atoms, 120 k-points, spin-polarised): 91 s (1 k-point for the optics, 63 empty bands) and 19 min (100 empty bands) on 16 vCPUs (AMD EPYC).", "Together these used 6.1 vCPU-hours."]}}